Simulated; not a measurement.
{"material": "Ti₃Ir on Si(001)", "family": "metallic compounds on silicon and germanium", "design": {"semiconductor": "Si", "face": "(001)", "contact": "Ti3Ir"}, "name": "Ti₃Ir on Si(001)", "semiconductor": "Si", "semiconductor_face": "(001)", "contact": "Ti3Ir", "contact_structure": "relaxed from COD 1537950", "contact_space_group": "Pm-3n", "spin": "none, so any magnetic order is left out", "terminating_element": null, "segregated_element": null, "method": "Periodic cells of alternating semiconductor and contact, each with two interfaces and its own orientation of the contact, which takes the strain. The learned potential PET-MAD chose each cell's endings and arrangement. Our DFT code then relaxed all but the semiconductor's middle in r²SCAN (PAW, 480 eV). A barrier joins r²SCAN's Fermi level to the bulk's HSE06 band edges through the electrostatic potential in that middle, with spin–orbit coupling in the valence edge. It and the interface energy are means of the cell's two interfaces. The interface energy is against the bulk semiconductor and the strained contact, whose strain energy is the learned potential's, at the chemical potentials given, which are in the middle of any range that is left free, and against the pure element for any added atoms. That with no reservoir has each cell at the potentials that favour it least, of those that the two crystals allow. A relaxation has settled once its forces are under 0.12 eV/Å and the next step promises under 0.03 eV, or once they are under 0.35 eV/Å and two steps have gained under 0.03 eV.", "check_against_measurements": {"summary": "This method failed its comparison with measurements on such contacts. Against published barriers of 12 compound contacts on Si and Ge, half of them sputtered nitrides and most with one reading, it was 0.30 eV off (root mean square). The difference between two contacts was 0.36 eV off, which is worse than the 0.26 eV of predicting none, and had the right sign in only 7 of 18 pairs that differ by 0.2 eV or more. Three of the nitrides, including the worst miss, had an amorphous layer at the interface, which the calculation lacks, but it fails without them too. SiGe and interface energies are unchecked. So these values are this method's, and aren't known to be a real contact's.", "properties": {}}, "notes": ["every interface is clean and at 0 K; the search lets the outer 3 to 4 Å of each crystal mix, which for a reactive metal can take up most or all of the contact, as that may be only 11 Å thick", "the search is short and can miss the lowest arrangement, and the barriers have no image lowering or band bending", "the k-mesh is shifted to leave out the zone's centre, so states at a band's very edge aren't sampled; a negative barrier means that the Fermi level lies in the band, and its size is rough", "VASP supplied the band edges' small steps from the k-mesh to the true extrema, and the spin–orbit shift"], "caution": "Some of these results are doubtful; see the notes after them.", "electron_barrier_eV": 0.33, "hole_barrier_eV": 0.79, "hse06_band_gap_eV": 1.12, "interface_energy_J_per_m2": 0.22, "interface_energy_with_no_reservoir_J_per_m2": 0.27, "values_are": "means over the cells", "cells_without_a_result": 0, "barrier_standard_error_eV": 0.14, "barrier_standard_error_is": "from the 0.14 eV by which such a contact's cells usually scatter", "chemical_potentials_against_the_elements_eV": {"Si": 0.0, "Ti": -0.41, "Ir": -1.24}, "cells": [{"contact_face": "(100)", "contact_strains_percent": [-2.6, -2.6], "area_angstrom2": 118.4, "formula": "Ir31Si142Ti91", "electron_barrier_eV": 0.33, "hole_barrier_eV": 0.79, "interface_energy_J_per_m2": 0.22, "rough_electron_barriers_at_the_semiconductors_upper_and_lower_faces_from_the_field_in_its_middle_eV": [0.23, 0.42], "depth_of_the_deepest_atom_whose_bonding_differs_from_the_bulks_angstrom": 4.2, "k_mesh": [4, 4, 1], "largest_force_eV_per_angstrom": 0.073, "relaxation_settled": true, "thickest_mixed_layer_angstrom": 3.7, "contact_atoms": 122, "contact_atoms_over_3.6_angstrom_from_the_semiconductors": 68, "structure_from_the_learned_potential": {"lattice_angstrom": [[7.693, 7.693, 0.0], [-7.693, 7.693, 0.0], [-4.415, -0.455, 38.738]], "species": ["Ti", "Ti", "Ti", "Ti", "Ti", "Si", "Ti", "Ir", "Ir", "Ir", "Ir", "Ti", "Ti", "Ti", "Ti", "Ti", "Ti", "Ti", "Ti", "Ir", "Si", "Si", "Ti", "Ti", "Ti", "Si", "Si", "Si", "Si", "Si", "Si", "Si", "Ir", "Si", "Ti", "Si", "Si", "Ti", "Si", "Si", "Si", "Si", "Si", "Si", "Si", "Si", "Si", "Si", "Si", "Si", "Si", "Si", "Si", "Si", "Si", "Si", "Si", "Si", "Si", "Si", "Si", "Si", "Si", "Si", "Si", "Si", "Si", "Si", "Si", "Si", "Si", "Si", "Si", "Si", "Si", "Si", "Si", "Si", "Si", "Si", "Si", "Si", "Si", "Si", "Si", "Si", "Si", "Si", "Si", "Si", "Si", "Si", "Si", "Si", "Si", "Si", "Si", "Si", "Si", "Si", "Si", "Si", "Si", "Si", "Si", "Si", "Si", "Si", "Si", "Si", "Si", "Si", "Si", "Si", "Si", "Si", "Si", "Si", "Si", "Si", "Si", "Si", "Si", "Si", "Si", "Si", "Si", "Si", "Si", "Si", "Si", "Si", "Si", "Si", "Si", "Si", "Si", "Si", "Si", "Si", "Si", "Si", "Si", "Si", "Si", "Si", "Si", "Si", "Si", "Si", "Si", "Si", "Si", "Ti", "Si", "Ti", "Si", "Si", "Si", "Si", "Si", "Ti", "Si", "Si", "Ti", "Si", "Si", "Si", "Si", "Ti", "Ti", "Ti", "Ir", "Ir", "Ti", "Ir", "Ir", "Ti", "Ir", "Ti", "Ti", "Si", "Ti", "Si", "Ti", "Ti", "Ti", "Ti", "Ti", "Ti", "Ti", "Ti", "Ti", "Ti", "Ti", "Ti", "Ir", "Ir", "Ir", "Ir", "Ti", "Ti", "Ir", "Ti", "Ti", "Ti", "Ti", "Ti", "Ti", "Ir", "Ir", "Ir", "Ir", "Ir", "Ti", "Ti", "Ti", "Ti", "Ti", "Ti", "Ti", "Ti", "Ti", "Ti", "Ti", "Ti", "Ti", "Ti", "Ti", "Ti", "Ti", "Ti", "Ti", "Ti", "Ir", "Ir", "Ir", "Ir", "Ir", "Ti", "Ti", "Ti", "Ti", "Ti", "Ti", "Ti", "Ti", "Ti", "Ti", "Ir", "Ir", "Ir", "Ir", "Ir", "Ti", "Ti", "Ti", "Ti", "Ti", "Ti", "Ti", "Ti", "Ti", "Ti"], "cartesian_positions_angstrom": [[-0.32, 8.785, -14.701], [4.301, 7.336, -14.563], [1.204, 13.466, -14.463], [2.835, 2.77, -14.419], [-1.86, 4.204, -14.317], [2.361, 5.358, -13.719], [-0.725, 11.457, -13.421], [6.651, 6.538, -13.304], [-2.69, 9.645, -13.337], [-4.114, 4.99, -13.213], [2.117, 7.917, -13.29], [-2.205, 6.933, -13.263], [-4.555, 7.669, -13.198], [1.571, 10.646, -13.195], [0.085, 6.195, -13.238], [4.701, 4.846, -13.267], [3.911, 9.91, -13.082], [0.957, 0.87, -13.077], [-1.433, 1.559, -13.1], [0.494, 3.599, -13.078], [-0.063, 8.76, -12.312], [4.428, 7.482, -12.016], [1.285, 13.342, -11.776], [2.67, 3.306, -11.686], [-1.966, 4.223, -11.382], [-2.408, 11.0, -11.367], [-2.95, 8.389, -11.238], [7.209, 7.542, -11.185], [2.985, 11.455, -11.159], [-3.828, 6.076, -10.944], [-0.03, 11.199, -10.962], [0.082, 2.31, -10.851], [-0.864, 7.06, -10.839], [0.46, 4.988, -10.828], [1.904, 7.502, -10.741], [4.02, 5.572, -10.516], [4.093, 9.484, -10.419], [-5.555, 7.988, -10.39], [-0.082, 9.165, -9.772], [-0.124, 13.36, -9.735], [-3.714, 9.874, -9.647], [2.07, 5.534, -9.106], [-2.07, 5.916, -9.055], [-1.703, 1.981, -9.034], [-5.644, 5.738, -8.96], [2.106, 9.482, -8.872], [1.76, 2.088, -8.802], [5.557, 5.747, -8.713], [-1.856, 9.608, -8.337], [-1.894, 3.922, -7.672], [2.01, 11.498, -7.566], [1.971, 7.555, -7.555], [-5.797, 7.686, -7.542], [5.749, 7.786, -7.548], [1.924, 3.914, -7.417], [-2.022, 7.56, -7.342], [-1.897, 11.625, -7.262], [-0.029, -0.002, -6.162], [-0.054, 3.884, -6.151], [3.92, 11.537, -6.183], [-3.939, 7.684, -6.076], [-3.86, 11.539, -6.048], [3.855, 7.692, -6.14], [0.019, 7.646, -6.152], [0.108, 11.564, -6.099], [0.0, 1.923, -4.76], [0.0, 5.77, -4.76], [-3.846, 5.77, -4.76], [-3.846, 9.616, -4.76], [3.846, 5.77, -4.76], [3.846, 9.616, -4.76], [0.0, 9.616, -4.76], [0.0, 13.462, -4.76], [-5.77, 5.77, -3.4], [1.923, 1.923, -3.4], [-1.923, 1.923, -3.4], [-1.923, 5.77, -3.4], [-1.923, 9.616, -3.4], [5.77, 5.77, -3.4], [1.923, 5.77, -3.4], [1.923, 9.616, -3.4], [-5.77, 7.693, -2.04], [1.923, 3.846, -2.04], [-1.923, 3.846, -2.04], [-1.923, 7.693, -2.04], [-1.923, 11.539, -2.04], [5.77, 7.693, -2.04], [1.923, 7.693, -2.04], [1.923, 11.539, -2.04], [3.846, 11.539, -0.68], [-3.846, 7.693, -0.68], [0.0, 0.0, -0.68], [0.0, 3.846, -0.68], [0.0, 7.693, -0.68], [0.0, 11.539, -0.68], [3.846, 3.846, -0.68], [3.846, 7.693, -0.68], [-3.846, 5.77, 0.68], [-3.846, 9.616, 0.68], [0.0, 1.923, 0.68], [0.0, 5.77, 0.68], [0.0, 9.616, 0.68], [0.0, 13.462, 0.68], [3.846, 5.77, 0.68], [3.846, 9.616, 0.68], [-1.923, 1.923, 2.04], [-1.923, 5.77, 2.04], [1.923, 13.462, 2.04], [-5.77, 9.616, 2.04], [1.923, 5.77, 2.04], [1.923, 9.616, 2.04], [-1.923, 9.616, 2.04], [5.77, 5.77, 2.04], [-1.923, 3.846, 3.4], [-1.923, 7.693, 3.4], [-5.77, 7.693, 3.4], [1.923, 3.846, 3.4], [1.923, 7.693, 3.4], [1.923, 11.539, 3.4], [-1.923, 11.539, 3.4], [5.77, 7.693, 3.4], [0.0, 0.0, 4.76], [0.0, 3.846, 4.76], [-3.846, 3.846, 4.76], [-3.846, 7.693, 4.76], [3.846, 3.846, 4.76], [3.846, 7.693, 4.76], [0.0, 7.693, 4.76], [0.0, 11.539, 4.76], [0.023, 1.911, 6.099], [-0.024, 5.778, 6.162], [-3.81, 5.761, 6.097], [-3.84, 9.644, 6.097], [3.85, 5.752, 6.096], [3.796, 9.62, 6.17], [-0.012, 9.6, 6.108], [0.011, 13.479, 6.155], [1.937, 5.62, 7.453], [-1.927, 9.618, 7.447], [-1.892, 1.922, 7.448], [-5.686, 5.857, 7.459], [-1.954, 13.43, 7.478], [1.929, 1.926, 7.482], [1.843, 9.586, 7.545], [-1.953, 5.747, 7.558], [-2.542, 7.758, 8.741], [5.644, 7.682, 8.776], [-5.191, 7.76, 8.827], [1.939, 11.677, 8.821], [-1.909, 11.492, 8.865], [-1.914, 3.766, 8.903], [1.96, 7.372, 8.93], [1.9, 3.79, 8.926], [0.015, 1.702, 9.487], [-0.021, 12.484, 10.007], [1.665, 9.359, 10.186], [-3.85, 11.12, 10.192], [3.819, 11.268, 10.231], [3.893, 7.86, 10.329], [-0.039, 4.183, 10.347], [7.054, 7.088, 10.569], [-1.88, 6.006, 10.591], [-0.929, 8.612, 10.685], [0.564, 6.787, 10.968], [-3.516, 8.402, 10.988], [-5.997, 7.977, 11.07], [-1.631, 2.047, 11.435], [3.948, 5.454, 11.445], [1.504, 11.488, 11.644], [-1.299, 10.96, 11.558], [1.0, 2.656, 12.225], [3.442, 9.625, 12.296], [5.252, 7.44, 12.469], [-5.454, 6.107, 12.607], [2.539, 7.29, 12.618], [0.62, 9.222, 12.662], [-3.914, 10.824, 12.611], [-0.359, 13.205, 12.704], [-0.837, 4.62, 12.662], [-3.505, 4.221, 12.685], [0.024, 0.379, 12.88], [-2.929, 6.614, 12.994], [-2.06, 8.996, 13.076], [1.878, 4.898, 13.026], [-4.856, 8.456, 13.634], [-0.106, 6.861, 13.655], [4.58, 5.252, 13.898], [-1.671, 2.308, 13.886], [1.446, 11.379, 14.038], [4.132, 8.017, 15.07], [1.828, 8.753, 15.13], [2.579, 3.37, 15.136], [0.282, 4.168, 15.14], [-2.001, 4.981, 15.16], [1.066, 14.151, 15.184], [-4.35, 5.739, 15.174], [3.769, 10.709, 15.182], [2.2, 6.092, 15.167], [0.66, 1.478, 15.185], [-0.876, 12.239, 15.242], [6.387, 7.212, 15.226], [-0.462, 9.562, 15.294], [-2.422, 7.646, 15.248], [-2.848, 10.386, 15.354], [-0.097, 6.858, 16.448], [-1.641, 2.253, 16.48], [4.47, 5.353, 16.515], [-4.737, 8.394, 16.453], [1.458, 11.457, 16.535], [-0.872, 4.561, 17.745], [5.275, 7.627, 17.767], [-3.966, 10.711, 17.791], [-5.486, 6.094, 17.768], [0.672, 9.158, 17.785], [2.571, 7.252, 17.755], [1.046, 2.617, 17.732], [-0.497, 13.389, 17.778], [-2.036, 8.779, 17.802], [-3.553, 4.161, 17.761], [1.798, 4.95, 17.745], [0.282, 0.31, 17.773], [-1.261, 11.101, 17.828], [-2.801, 6.483, 17.756], [3.378, 9.547, 17.753], [-0.104, 6.873, 19.057], [-1.645, 2.221, 19.05], [4.486, 5.332, 19.083], [-4.73, 8.392, 19.071], [1.451, 11.464, 19.072], [0.259, 4.161, 20.319], [6.416, 7.24, 20.36], [-2.79, 10.331, 20.386], [-4.351, 5.687, 20.346], [1.832, 8.801, 20.385], [2.211, 6.098, 20.352], [0.641, 1.471, 20.331], [-0.869, 12.242, 20.382], [-2.402, 7.626, 20.337], [3.742, 10.7, 20.37], [2.587, 3.403, 20.319], [1.038, 14.137, 20.363], [-0.464, 9.565, 20.385], [-2.033, 4.923, 20.334], [4.125, 8.004, 20.386], [-0.08, 6.868, 21.592], [-1.69, 2.237, 21.65], [4.524, 5.311, 21.667], [-4.731, 8.396, 21.571], [1.43, 11.473, 21.695], [-0.864, 4.554, 22.86], [5.282, 7.643, 22.991], [-3.942, 10.698, 22.905], [-5.51, 6.051, 22.937], [0.687, 9.184, 22.999], [2.61, 7.263, 23.013], [1.017, 2.637, 22.858], [-0.491, 13.364, 22.978], [-2.008, 8.772, 22.91], [-3.616, 4.143, 22.973], [1.827, 4.956, 22.871], [0.228, 0.328, 22.909], [-1.241, 11.081, 23.047], [-2.779, 6.457, 22.866], [3.365, 9.583, 23.063]]}, "structure_relaxed_in_r2scan": {"lattice_angstrom": [[7.693, 7.693, 0.0], [-7.693, 7.693, 0.0], [-4.448, -0.442, 38.704]], "species": ["Ti", "Ti", "Ti", "Ti", "Ti", "Si", "Ti", "Ir", "Ir", "Ir", "Ir", "Ti", "Ti", "Ti", "Ti", "Ti", "Ti", "Ti", "Ti", "Ir", "Si", "Si", "Ti", "Ti", "Ti", "Si", "Si", "Si", "Si", "Si", "Si", "Si", "Ir", "Si", "Ti", "Si", "Si", "Ti", "Si", "Si", "Si", "Si", "Si", "Si", "Si", "Si", "Si", "Si", "Si", "Si", "Si", "Si", "Si", "Si", "Si", "Si", "Si", "Si", "Si", "Si", "Si", "Si", "Si", "Si", "Si", "Si", "Si", "Si", "Si", "Si", "Si", "Si", "Si", "Si", "Si", "Si", "Si", "Si", "Si", "Si", "Si", "Si", "Si", "Si", "Si", "Si", "Si", "Si", "Si", "Si", "Si", "Si", "Si", "Si", "Si", "Si", "Si", "Si", "Si", "Si", "Si", "Si", "Si", "Si", "Si", "Si", "Si", "Si", "Si", "Si", "Si", "Si", "Si", "Si", "Si", "Si", "Si", "Si", "Si", "Si", "Si", "Si", "Si", "Si", "Si", "Si", "Si", "Si", "Si", "Si", "Si", "Si", "Si", "Si", "Si", "Si", "Si", "Si", "Si", "Si", "Si", "Si", "Si", "Si", "Si", "Si", "Si", "Si", "Si", "Si", "Si", "Si", "Si", "Ti", "Si", "Ti", "Si", "Si", "Si", "Si", "Si", "Ti", "Si", "Si", "Ti", "Si", "Si", "Si", "Si", "Ti", "Ti", "Ti", "Ir", "Ir", "Ti", "Ir", "Ir", "Ti", "Ir", "Ti", "Ti", "Si", "Ti", "Si", "Ti", "Ti", "Ti", "Ti", "Ti", "Ti", "Ti", "Ti", "Ti", "Ti", "Ti", "Ti", "Ir", "Ir", "Ir", "Ir", "Ti", "Ti", "Ir", "Ti", "Ti", "Ti", "Ti", "Ti", "Ti", "Ir", "Ir", "Ir", "Ir", "Ir", "Ti", "Ti", "Ti", "Ti", "Ti", "Ti", "Ti", "Ti", "Ti", "Ti", "Ti", "Ti", "Ti", "Ti", "Ti", "Ti", "Ti", "Ti", "Ti", "Ti", "Ir", "Ir", "Ir", "Ir", "Ir", "Ti", "Ti", "Ti", "Ti", "Ti", "Ti", "Ti", "Ti", "Ti", "Ti", "Ir", "Ir", "Ir", "Ir", "Ir", "Ti", "Ti", "Ti", "Ti", "Ti", "Ti", "Ti", "Ti", "Ti", "Ti"], "cartesian_positions_angstrom": [[-0.364, 8.767, -14.643], [4.327, 7.336, -14.495], [1.187, 13.481, -14.392], [2.905, 2.745, -14.368], [-1.843, 4.172, -14.284], [2.381, 5.329, -13.728], [-0.719, 11.443, -13.485], [6.671, 6.534, -13.268], [-2.64, 9.633, -13.288], [-4.103, 4.966, -13.152], [2.098, 7.94, -13.28], [-2.188, 6.902, -13.31], [-4.534, 7.641, -13.212], [1.557, 10.614, -13.164], [0.128, 6.192, -13.233], [4.746, 4.876, -13.29], [3.925, 9.924, -13.112], [0.981, 0.892, -13.073], [-1.447, 1.525, -13.084], [0.5, 3.576, -13.057], [-0.054, 8.71, -12.256], [4.247, 7.52, -11.958], [1.334, 13.35, -11.695], [2.705, 3.283, -11.651], [-1.948, 4.152, -11.312], [-2.35, 11.024, -11.352], [-2.88, 8.32, -11.214], [7.278, 7.538, -11.164], [3.002, 11.441, -11.116], [-3.759, 6.086, -10.958], [0.003, 11.194, -10.974], [0.077, 2.248, -10.812], [-0.782, 7.011, -10.767], [0.466, 4.907, -10.896], [1.872, 7.446, -10.473], [4.109, 5.532, -10.608], [4.057, 9.455, -10.387], [-5.505, 8.0, -10.363], [-0.034, 9.179, -9.737], [-0.109, 13.38, -9.702], [-3.713, 9.827, -9.653], [2.175, 5.175, -9.357], [-2.088, 5.932, -9.061], [-1.715, 1.94, -9.02], [-5.599, 5.729, -8.979], [2.133, 9.528, -8.78], [1.772, 2.001, -8.682], [5.554, 5.749, -8.725], [-1.843, 9.606, -8.344], [-1.915, 3.911, -7.682], [2.01, 11.538, -7.54], [1.96, 7.525, -7.602], [-5.803, 7.621, -7.507], [5.724, 7.767, -7.52], [1.932, 3.9, -7.409], [-2.019, 7.557, -7.333], [-1.906, 11.622, -7.273], [-0.046, -0.014, -6.156], [-0.057, 3.892, -6.162], [3.915, 11.539, -6.171], [-3.934, 7.681, -6.07], [-3.86, 11.539, -6.043], [3.807, 7.689, -6.148], [0.04, 7.654, -6.164], [0.098, 11.568, -6.099], [0.0, 1.923, -4.76], [0.0, 5.77, -4.76], [-3.846, 5.77, -4.76], [-3.846, 9.616, -4.76], [3.846, 5.77, -4.76], [3.846, 9.616, -4.76], [0.0, 9.616, -4.76], [0.0, 13.462, -4.76], [-5.77, 5.77, -3.4], [1.923, 1.923, -3.4], [-1.923, 1.923, -3.4], [-1.923, 5.77, -3.4], [-1.923, 9.616, -3.4], [5.77, 5.77, -3.4], [1.923, 5.77, -3.4], [1.923, 9.616, -3.4], [-5.77, 7.693, -2.04], [1.923, 3.846, -2.04], [-1.923, 3.846, -2.04], [-1.923, 7.693, -2.04], [-1.923, 11.539, -2.04], [5.77, 7.693, -2.04], [1.923, 7.693, -2.04], [1.923, 11.539, -2.04], [3.846, 11.539, -0.68], [-3.846, 7.693, -0.68], [0.0, 0.0, -0.68], [0.0, 3.846, -0.68], [0.0, 7.693, -0.68], [0.0, 11.539, -0.68], [3.846, 3.846, -0.68], [3.846, 7.693, -0.68], [-3.846, 5.77, 0.68], [-3.846, 9.616, 0.68], [0.0, 1.923, 0.68], [0.0, 5.77, 0.68], [0.0, 9.616, 0.68], [0.0, 13.462, 0.68], [3.846, 5.77, 0.68], [3.846, 9.616, 0.68], [-1.923, 1.923, 2.04], [-1.923, 5.77, 2.04], [1.923, 13.462, 2.04], [-5.77, 9.616, 2.04], [1.923, 5.77, 2.04], [1.923, 9.616, 2.04], [-1.923, 9.616, 2.04], [5.77, 5.77, 2.04], [-1.923, 3.846, 3.4], [-1.923, 7.693, 3.4], [-5.77, 7.693, 3.4], [1.923, 3.846, 3.4], [1.923, 7.693, 3.4], [1.923, 11.539, 3.4], [-1.923, 11.539, 3.4], [5.77, 7.693, 3.4], [0.0, 0.0, 4.76], [0.0, 3.846, 4.76], [-3.846, 3.846, 4.76], [-3.846, 7.693, 4.76], [3.846, 3.846, 4.76], [3.846, 7.693, 4.76], [0.0, 7.693, 4.76], [0.0, 11.539, 4.76], [0.048, 1.904, 6.11], [-0.002, 5.784, 6.183], [-3.799, 5.771, 6.108], [-3.813, 9.625, 6.075], [3.808, 5.764, 6.111], [3.768, 9.622, 6.149], [0.029, 9.604, 6.094], [0.027, 13.48, 6.158], [1.932, 5.661, 7.546], [-1.893, 9.575, 7.411], [-1.912, 1.874, 7.393], [-5.671, 5.92, 7.48], [-1.968, 13.427, 7.44], [1.998, 1.904, 7.47], [1.85, 9.608, 7.567], [-1.93, 5.763, 7.565], [-2.436, 7.769, 8.812], [5.634, 7.665, 8.749], [-5.152, 7.793, 8.886], [1.945, 11.723, 8.777], [-1.95, 11.477, 8.768], [-1.938, 3.715, 8.855], [1.952, 7.149, 9.37], [1.911, 3.756, 8.889], [0.015, 1.675, 9.408], [-0.039, 12.518, 9.914], [1.672, 9.45, 10.113], [-3.876, 10.993, 10.154], [3.801, 11.307, 10.227], [3.941, 8.05, 10.298], [-0.112, 3.995, 10.323], [7.089, 7.098, 10.546], [-2.034, 5.798, 10.52], [-0.826, 8.324, 10.896], [0.462, 6.293, 11.042], [-3.48, 8.371, 11.021], [-5.985, 8.047, 11.104], [-1.662, 1.908, 11.362], [4.719, 5.247, 11.402], [1.494, 11.579, 11.57], [-1.324, 10.815, 11.242], [0.962, 2.671, 12.321], [3.396, 9.648, 12.313], [5.16, 7.426, 12.448], [-5.588, 6.106, 12.652], [2.531, 7.197, 12.353], [0.594, 9.461, 12.696], [-3.975, 10.891, 12.567], [-0.536, 13.034, 12.652], [-0.867, 4.647, 12.628], [-3.527, 4.356, 12.667], [-0.024, 0.349, 12.883], [-2.913, 6.73, 13.043], [-2.044, 9.218, 13.178], [1.758, 4.938, 13.124], [-4.888, 8.464, 13.579], [-0.12, 6.99, 13.568], [4.44, 5.225, 13.918], [-1.713, 2.345, 13.811], [1.49, 11.46, 14.01], [4.109, 8.054, 14.957], [1.783, 8.802, 14.978], [2.482, 3.34, 15.142], [0.224, 4.208, 15.174], [-2.026, 5.036, 15.124], [1.002, 14.144, 15.114], [-4.37, 5.726, 15.176], [3.76, 10.733, 15.137], [2.136, 6.184, 15.157], [0.601, 1.47, 15.126], [-0.944, 12.239, 15.257], [6.316, 7.195, 15.191], [-0.472, 9.677, 15.496], [-2.44, 7.749, 15.258], [-2.909, 10.424, 15.544], [-0.152, 6.938, 16.393], [-1.65, 2.259, 16.419], [4.398, 5.438, 16.485], [-4.778, 8.358, 16.403], [1.447, 11.53, 16.525], [-0.902, 4.58, 17.721], [5.234, 7.649, 17.745], [-4.038, 10.742, 17.818], [-5.51, 6.083, 17.747], [0.633, 9.192, 17.816], [2.499, 7.309, 17.684], [1.018, 2.604, 17.696], [-0.528, 13.389, 17.731], [-2.096, 8.81, 17.903], [-3.572, 4.151, 17.718], [1.728, 5.01, 17.703], [0.228, 0.287, 17.721], [-1.317, 11.14, 17.973], [-2.809, 6.499, 17.702], [3.37, 9.56, 17.715], [-0.148, 6.894, 19.038], [-1.659, 2.231, 19.028], [4.398, 5.391, 19.078], [-4.796, 8.383, 19.025], [1.434, 11.415, 19.098], [0.227, 4.183, 20.265], [6.384, 7.269, 20.323], [-2.835, 10.357, 20.468], [-4.38, 5.674, 20.32], [1.784, 8.77, 20.407], [2.165, 6.115, 20.335], [0.613, 1.469, 20.296], [-0.915, 12.26, 20.41], [-2.44, 7.637, 20.352], [3.718, 10.71, 20.364], [2.546, 3.399, 20.244], [1.001, 14.118, 20.327], [-0.502, 9.556, 20.467], [-2.054, 4.947, 20.328], [4.101, 8.064, 20.405], [-0.124, 6.833, 21.625], [-1.705, 2.265, 21.65], [4.51, 5.364, 21.683], [-4.749, 8.383, 21.581], [1.4, 11.46, 21.718], [-0.87, 4.55, 22.841], [5.258, 7.669, 22.986], [-3.97, 10.703, 22.898], [-5.547, 6.052, 22.91], [0.646, 9.178, 23.027], [2.568, 7.273, 23.036], [1.023, 2.62, 22.788], [-0.53, 13.375, 22.925], [-2.058, 8.763, 22.944], [-3.649, 4.147, 22.955], [1.802, 4.963, 22.783], [0.215, 0.331, 22.878], [-1.286, 11.1, 23.126], [-2.833, 6.453, 22.859], [3.368, 9.574, 23.063]]}}], "notes_on_the_results": {"notes": ["in its cell the two crystals have mixed, so the interface isn't abrupt: the barrier there is that of the mixed layer found, and not of the contact's own crystal and face, and the interface energy includes the heat of that reaction, as far as this thin cell and short search let it go", "the search could add or remove atoms at the chemical potentials given, as if from a reservoir, and the interface energy includes what that gained; had the two crystals been their only source, with pure elements left over, the same cells would give 0.27 J/m², or less if those elements reacted in turn"]}, "run_times": ["structure search with the learned potential PET-MAD (264 atoms): 1,110 s on 16 vCPUs (Intel Xeon).", "r²SCAN relaxation in our DFT code (264 atoms): 709 s on 60 vCPUs (Intel Xeon).", "r²SCAN single point in our DFT code (264 atoms): 1,709 s on 60 vCPUs (AMD EPYC)."]}